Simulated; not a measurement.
{"formula": "ZnAl2TeSe3", "space_group": "P1", "property": "dielectric response", "method": {"name": "r²SCAN perturbation theory for the field, and r²SCAN+rVV10 finite displacements for the vibrations, at 0 K", "program": "dft", "known_error": "In our tests against measurements, in r²SCAN, electronic permittivities of main-group and closed-shell compounds were typically 4% too high (65 crystals), and static ones under 20 were 4% off (85, mostly measured at room temperature)."}, "notes": ["The indices and the reflectance, at normal incidence, hold well below the gap and above the vibrations, and the polarisability is by Clausius and Mossotti's relation. A single permittivity is a mean over directions, and the single index and the reflectance follow from the mean electronic permittivity. The principal indices are listed lowest first, and the birefringence is their spread.", "Tensors have x along a and y in the plane of a and b, and a Born tensor is that of the atom at its site's listed position, with a row for each direction of the field. An element's sites are numbered in the structure's order.", "The listed frequencies are harmonic, at Γ and transverse, with each degenerate set given once. Stability away from Γ wasn't calculated.", "The static permittivity is for a cell that keeps its shape, so it leaves out any part from a piezoelectric strain.", "The values leave out spin–orbit coupling.", "The remaining notes are on the crystal's structure and ground state.", "The gap in r²SCAN+rVV10 is typically 20 to 30% too narrow, by our tests."], "values": {"static_permittivity": 8.73, "electronic_permittivity": 6.14, "ionic_permittivity": 2.6, "refractive_index": 2.48, "principal_refractive_indices": [2.465, 2.479, 2.488], "birefringence": 0.023, "reflectance_below_the_gap": 0.181, "electronic_polarisability_Å3_per_formula_unit": 26.9, "static_permittivity_tensor": [[8.68, -0.05, 0.02], [-0.05, 8.7, 0.13], [0.02, 0.13, 8.82]], "electronic_permittivity_tensor": [[6.13, -0.03, -0.04], [-0.03, 6.12, -0.02], [-0.04, -0.02, 6.16]], "born_charges_e": [{"site": "Zn", "mean": 2.06, "tensor": [[2.13, -0.26, 0], [0.25, 2.22, -0.01], [0.06, -0.04, 1.83]]}, {"site": "Al1", "mean": 2.48, "tensor": [[2.25, -0.04, 0.02], [0.02, 2.25, 0.01], [0.02, 0.02, 2.94]]}, {"site": "Al2", "mean": 2.49, "tensor": [[2.63, 0.43, -0.03], [-0.47, 2.53, 0.01], [-0.05, 0.09, 2.31]]}, {"site": "Te", "mean": -1.38, "tensor": [[-1.3, 0.37, -0.32], [0.45, -1.46, -0.45], [-0.35, -0.4, -1.39]]}, {"site": "Se1", "mean": -1.91, "tensor": [[-1.85, 0.38, 0.39], [0.46, -1.96, 0.58], [0.31, 0.43, -1.92]]}, {"site": "Se2", "mean": -1.86, "tensor": [[-1.91, -0.46, 0.43], [-0.34, -1.8, -0.34], [0.48, -0.45, -1.87]]}, {"site": "Se3", "mean": -1.87, "tensor": [[-1.95, -0.42, -0.49], [-0.36, -1.78, 0.2], [-0.47, 0.34, -1.9]]}], "infrared_active_frequencies_cm-1": [75, 82, 96, 110, 118, 126, 136, 171, 187, 191, 199, 209, 308, 323, 332, 353, 362, 371], "permittivity_that_each_adds": [0.08, 0.14, 0.01, 0.03, 0.02, 0.07, 0.05, 0.05, 0.26, 0.21, 0.02, 0.18, 0.51, 0.2, 0.26, 0.26, 0.18, 0.05], "other_optical_frequencies_cm-1": [], "highest_polar_longitudinal_frequency_cm-1": 388}, "structure": {"cell": {"a": 5.656, "b": 5.677, "c": 6.763, "alpha": 113.44, "beta": 113.76, "gamma": 91.06}, "sites": [["Zn", "1a", 0, 0, 0], ["Al", "1a", 0.2241, 0.7376, 0.4853], ["Al", "1a", 0.4845, 0.5175, 0.0025], ["Te", "1a", 0.618, 0.1393, 0.7199], ["Se", "1a", 0.1069, 0.6142, 0.7402], ["Se", "1a", 0.377, 0.3851, 0.2583], ["Se", "1a", 0.8605, 0.882, 0.2575]], "relaxed_in": "r²SCAN+rVV10", "starting_structure": "a calculated one from the Open Quantum Materials Database"}, "ground_state": {"method": "r²SCAN+rVV10", "program": "dft", "energy_above_hull_meV_per_atom": 14, "magnetic_order": "none"}, "notes_on_the_results": {"notes": ["Of the 2.60 that the ions add to the mean permittivity, 0.51 comes from the vibration at 308 cm⁻¹ (kinetic energy 79% Al and 13% Se), 0.26 from that at 332 cm⁻¹ (79% Al and 20% Se) and 0.26 from that at 353 cm⁻¹ (85% Al and 11% Se). The lowest vibration that adds 0.1 or more is at 82 cm⁻¹ (57% Se, 25% Zn and 13% Te), and adds 0.14. The polar vibrations' mean frequency, weighted by what each adds and taken over inverse squares, is 194 cm⁻¹. That leaves out those under 82 cm⁻¹, which together add only 0.08.", "The lowest optical vibration's kinetic energy is 37% Se, 32% Te and 26% Zn, and the highest one's 88% Al."]}, "run_times": {"this_property": ["r²SCAN+rVV10 finite-difference Γ-point phonons with their ground state (7 atoms, 100 k-points): 2.1 min on 16 vCPUs (AMD EPYC).", "r²SCAN DFPT permittivity and Born charges with their ground state (7 atoms, 100 k-points, further k-points of its own for the field's response): 61 s on 16 vCPUs (AMD EPYC).", "Together these used 49 vCPU-minutes."]}}